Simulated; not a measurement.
{"formula": "Mn3B4", "space_group": "Immm", "property": "vacancy", "of": {"defect": "Mn vacancy", "site": ["Mn", "2a", 0, 0, 0], "charge": 0}, "method": {"name": "r²SCAN supercell, relaxed in a fixed cell", "program": "dft", "known_error": "In 25 pure metals the vacancy's energy was 0.3 eV from the measured one on average and up to 1.1 eV off; no alloy or metallic compound was checked, and of magnetic compounds only two oxides, whose O vacancies were 0.3 and 0.9 eV too high."}, "notes": ["It is in a ferromagnetic supercell of 91 atoms that repeats every 9.9 Å.", "In the compound the chemical potential of Mn is at most its element's, and wherever it is lower, the vacancy costs less by as much.", "An element's sites are numbered in the order in which the structure lists them.", "The remaining notes are on the crystal's structure and ground state.", "r²SCAN can give a metal moments that are too large, or that the real one lacks, and can choose the wrong order."], "values": {"formation_energy_with_its_atom_put_in_its_element_eV": 2.18, "the_same_with_no_atom_moved_eV": 2.29, "element_as": "antiferromagnetic δ-Mn (space group Im-3m, lower in r²SCAN than its usual form)", "change_of_net_moment_muB": -3.7}, "structure": {"cell": {"a": 2.943, "b": 3.004, "c": 12.876}, "sites": [["Mn", "2a", 0, 0, 0], ["Mn", "4j", 0.5, 0, 0.1874], ["B", "4i", 0, 0, 0.4334], ["B", "4j", 0.5, 0, 0.3585]], "relaxed_in": "r²SCAN", "starting_structure": "a calculated one from the Materials Project"}, "ground_state": {"method": "r²SCAN", "program": "dft", "energy_above_hull_meV_per_atom": 20, "magnetic_order": "ferromagnetic"}, "notes_on_the_results": {"notes": ["Of the sites that DFT relaxed, the cheapest is Mn1.", "Relaxing moves the nearest atoms: 12 B by 0.02 Å inwards.", "A learned potential (PET-OMat) gave DFT its first guesses, and found no other low minimum by pushing the atoms around this vacancy. Also relaxed: Mn2, 0.60 eV higher (its largest move is B's 0.07 Å). That comparison is only on the relaxation's coarser k-points."]}, "run_times": {"this_property": ["The learned potential PET-OMat, relaxations of a supercell with a vacancy (90 atoms, 2 defect positions): 52 s on 16 vCPUs (AMD EPYC).", "r²SCAN relaxation in a fixed cell, 3 runs (3×3×3 k-mesh, spin-polarised): from 64 s (91 atoms, 4 steps) to 1.8 min (90 atoms, 4 steps) on 16 vCPUs (AMD EPYC), summing to 4.0 min.", "r²SCAN single point (7 atoms, 2,496 k-points, spin-polarised): 42 s on 16 vCPUs (AMD EPYC).", "r²SCAN single point (7 atoms, 351 k-points, spin-polarised): 22 s on 4 vCPUs (AMD EPYC).", "r²SCAN single point, 3 runs (90 atoms, spin-polarised): from 41 s (3×3×3 k-mesh) to 3.0 min (192 k-points) on 16 vCPUs (AMD EPYC), summing to 5.0 min.", "Together these used 2.8 vCPU-hours.", "Its runs, timed or not, include those on the perfect crystal, but not any shared ones behind its element's energy."]}}